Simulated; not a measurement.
{"formula": "Ba3Ag9Zn2", "space_group": "Immm", "property": "orbital make-up of the electronic states", "method": {"name": "r²SCAN, with Löwdin's projections of the states", "program": "our DFT code", "known_error": "In our tests on 61 crystals, our DFT code and VASP agreed within 0.05 eV on a centre and 1 point on a share nine times in ten, but another choice of orbitals often changes a share by 10 to 60% of itself, and typically moves a centre by 0.1 eV, or by 0.3 for an early metal's d and 0.7 for a metal's p."}, "notes": ["Our DFT code projects the states on free atoms' orbitals, made orthogonal by Löwdin's method, and our own script averages over energy, so counts and shares are approximate.", "A shell's centre is the mean energy of the middle 80% of its filled states, over all its element's atoms, and its marks are the means around their 10% and 90% points. Its count includes its share of the bonds, so a formally empty shell has one too.", "In our tests against measurement (in arXiv:1505.05245 and arXiv:2007.11150), r²SCAN put the d states of Zn and Cd 1.6 to 3.2 eV too high.", "Energies are from the Fermi level, and states are counted down to −12 eV, or −17 for Ba 5p and Zn 3d. A shell may have gaps between its marks, so its centre is a mean and needn't be a level. Weight in a distant band can pull a mark far out, and the centre too.", "Densities of states are of both spins, and are converged to about 5%, except beside narrow peaks and in dips. Those at the Fermi level are averaged over about 0.1 eV, so beside a steep edge they take in its tail.", "The empty d shell of Ba is projected on for the shares, and not for the counts.", "The d shell of Ba is wide enough to take in part of the neighbours' states, so its weight at the Fermi level can be too high.", "These states are calculated without spin–orbit coupling, which would split Ba 5p."], "caution": "Some of these results are doubtful; see the notes after them.", "structure": {"cell": {"a": 4.683, "b": 10.814, "c": 13.598}, "sites": [["Ba", "2a", 0, 0, 0], ["Ba", "4i", 0, 0, 0.3099], ["Ag", "2d", 0.5, 0, 0.5], ["Ag", "8l", 0, 0.2809, 0.106], ["Ag", "8l", 0, 0.319, 0.3123], ["Zn", "4h", 0, 0.2393, 0.5]], "relaxed_in": "r²SCAN", "starting_structure": "a calculated one from the Alexandria database"}, "values": {"filled_shells": {"Ba 5p": {"electrons_per_atom": 6.0, "centre_eV": -14.19, "lower_mark_eV": -14.5, "upper_mark_eV": -14.0}, "Ag 4d": {"electrons_per_atom": 9.9, "centre_eV": -4.95, "lower_mark_eV": -5.9, "upper_mark_eV": -4.0}, "Zn 3d": {"electrons_per_atom": 10.0, "centre_eV": -7.64, "lower_mark_eV": -7.7, "upper_mark_eV": -7.2}}, "states_at_the_fermi_level_per_eV_per_atom": 0.35, "mean_states_per_eV_per_atom_in_ranges_from_the_fermi_level": {"−1.5 to 0 eV": 0.33, "−0.3 to 0 eV": 0.32, "0 to 0.3 eV": 0.44, "0 to 1.5 eV": 0.55}, "shares_at_the_fermi_level_percent": {"Ba 5d": 38, "Ag 4d": 5, "the rest": 57}, "states_at_the_fermi_level_per_eV_per_atom_of_its_element": {"Ba 5d": 0.62, "Ag 4d": 0.029, "Zn 3d": 0.004}}, "ground_state": {"method": "r²SCAN", "program": "our DFT code", "energy_above_hull_meV_per_atom": 50, "magnetic_order": "none"}, "notes_on_the_results": {"notes": ["Within 1.5 eV of the Fermi level the density of states, per eV and atom and averaged over about 0.1 eV, is highest (0.68) at +1.25 eV. Within 1.5 eV of the Fermi level it is lowest (0.29) at −1.30 eV.", "The rest of the states lies in shells that aren't named, such as most elements' outer s, or in no orbital, as between the atoms. At the Fermi level it is so large that the named shells are a poor description. Most metals' empty p shells aren't projected on, so their neighbours' counts and shares take in part of that weight.", "The remaining notes are on the crystal's structure and ground state.", "The crystal's relaxation moved far from the starting structure."]}, "run_times": {"this_property": ["Our DFT code, r²SCAN single point with density of states, 2 runs (14 atoms, 8×8×8 k-mesh, 15×15×15 k-mesh for the density of states): 1.9 to 3.0 min each on 16 vCPUs (Intel Xeon).", "Of these, the runs added for the analysis of the shells (methods run: r²SCAN) used 30 vCPU-minutes.", "Of these, the runs added for the analysis of the Fermi level (methods run: r²SCAN) used 49 vCPU-minutes.", "A calculation may also rest on runs that weren't added for it."]}}